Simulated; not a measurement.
{"formula": "Mg3Co7B2", "space_group": "R-3m", "property": "Bader charges", "method": {"name": "r²SCAN, with Bader's analysis of the density", "program": "our DFT code", "known_error": "In our tests on over 100 crystals, our DFT code's and VASP's mean charges of an element differed by 0.01 e in the median, and by about 0.3 e at most, in perchlorates, where our DFT code's match a calculation with all the electrons."}, "notes": ["Sites are numbered by element in the order of the structure's list, and are given only where an element's atoms differ by 0.05 e or more.", "A Bader charge is not an oxidation state: in a salt it's usually smaller, and in an alloy it also counts how the atoms share the space.", "Our own script averages the atoms' charges, and gives any maximum of the density on a bond between two like atoms of a non-metal or metalloid to those atoms.", "Electrons between the atoms, as in an electride, count as an atom's unless the density has a maximum there.", "The remaining notes are on the crystal's structure and ground state.", "r²SCAN puts the magnetic metals Cr, Fe and Co too low in energy beside many of their compounds, so one that has been made can seem unstable, most of all where that element is among its competing phases.", "r²SCAN can give a metal moments that are too large, or that the real one lacks, and can choose the wrong order."], "structure": {"cell": {"a": 4.936, "c": 20.327}, "sites": [["Mg", "3a", 0, 0, 0], ["Mg", "6c", 0, 0, 0.1448], ["Co", "3b", 0, 0, 0.5], ["Co", "18h", 0.167, 0.833, 0.263], ["B", "6c", 0, 0, 0.333]], "relaxed_in": "r²SCAN", "starting_structure": "a calculated one from the Alexandria database"}, "values": {"mean_charges_e": {"Mg": 1.6, "Co": -0.53, "B": -0.55}, "charges_of_unlike_sites_e": {"Co1": -0.69, "Co2": -0.5}, "mean_basin_volumes_Å3": {"Mg": 5.7, "Co": 15.4, "B": 8.9}}, "ground_state": {"method": "r²SCAN", "program": "our DFT code", "energy_above_hull_meV_per_atom": 37, "magnetic_order": "antiferromagnetic"}, "run_times": {"this_property": ["Our DFT code, r²SCAN single point with Bader charges (24 atoms, 392 k-points, spin-polarised): 63 s on 16 vCPUs (AMD EPYC)."]}}